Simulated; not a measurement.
{"formula": "AgCu2PS4", "space_group": "Pmn2_1", "property": "lattice thermal conductivity", "of": {"temperature_K": 300}, "method": {"name": "the phonons' Boltzmann equation with three-phonon, four-phonon and isotope scattering, and wave-like tunnelling between branches, on forces from r²SCAN", "program": "The DFT code, phono3py 4.13 and FourPhonon 1.3, with our own scripts for the force constants", "known_error": "In our test of r²SCAN near 300 K on 7 crystals with such strongly damped phonons, it was typically a factor of 1.4 from the measured value, and mostly too low."}, "notes": ["The crystal is taken as perfectly ordered, and any mixing of its elements on one kind of site, as in a solid solution, would usually lower the conductivity, and greatly if their masses differ widely.", "The conductivity is a mean over directions, for the perfect lattice as it is at 0 K, whether or not that survives to this temperature.", "The force constants were fitted to the forces in 86 randomly displaced supercells, with Born charges found by perturbation theory with r²SCAN.", "The strongest bonds set the cubic forces' share, which says little of a loosely held atom.", "The carriers' medians are weighted by the heat that each mode carries, and that of the free path needn't be the product of the other two. These medians follow whichever modes still carry the heat, so more scattering can raise them.", "Branches are counted from the lowest at each wavevector.", "The phonons' mesh has 441 wavevectors, and a listed mode's share of the heat is that of all its equivalent wavevectors together. The modes nearest Γ also stand for the longer waves that the mesh misses, so their shares, and those of the lowest frequencies, depend on the mesh. The four-phonon rates are sampled at random, so the lifetime and share of a mode that is scattered mostly that way can be far off.", "Tunnelling between branches is in the conductivity, and is left out of the shares of the heat and of the medians. Tunnelling isn't calculated again for any figure in grains, with one isotope or without four-phonon scattering.", "The grains' walls are taken to scatter every phonon.", "Wavevectors q are in the reciprocal axes of the conventional cell.", "The remaining notes are on the crystal's structure and ground state.", "r²SCAN puts Cu's and Ag's filled d levels too high, so such a compound's gap is typically 0.6 to 1.1 eV too narrow, and can close."], "caution": "Some of these results are doubtful; see the notes after them.", "values": {"conductivity_W_per_m_K": 1.2, "conductivity_by_axis_W_per_m_K": {"a": 1.3, "b": 1.2, "c": 1.3}, "isotopically_pure_conductivity_W_per_m_K": 1.3, "conductivity_in_100_nm_grains_W_per_m_K": 0.8, "lattice_thermal_diffusivity_mm2_per_s": 0.62, "isochoric_heat_capacity_MJ_per_m3_K": 2.0, "heat_carriers": {"median_free_path_nm": 68, "median_speed_km_per_s": 2.1, "median_lifetime_ps": 23, "percent_of_heat_capacity_that_carries_half_the_heat": 0.17}, "frequency_below_which_heat_is_carried_cm-1": {"50%": 30, "90%": 74}, "percent_of_heat_by_frequency_cm-1": {"0 to 20": 26, "20 to 40": 52, "40 to 60": 8, "60 to 80": 5, "80 to 100": 4, "100 to 120": 1, "over 120": 4}, "percent_of_heat_by_branch": {"1": 27, "2": 40, "3": 15, "4": 3, "5": 1, "6": 1, "7 to 48": 14}, "modes_that_carry_the_most_heat": [{"branch": 2, "at": "q = (0, 1/7, 0)", "equivalent_wavevectors": 2, "frequency_cm-1": 18, "speed_km_per_s": 2.2, "lifetime_ps": 95, "percent_of_heat": 6.1}, {"branch": 2, "at": "q = (1/7, 0, 0)", "equivalent_wavevectors": 2, "frequency_cm-1": 16, "speed_km_per_s": 2.5, "lifetime_ps": 87, "percent_of_heat": 5.5}, {"branch": 1, "at": "q = (0, 0, 1/9)", "equivalent_wavevectors": 2, "frequency_cm-1": 12, "speed_km_per_s": 2.0, "lifetime_ps": 140, "percent_of_heat": 5.4}, {"branch": 3, "at": "q = (0, 1/7, 0)", "equivalent_wavevectors": 2, "frequency_cm-1": 36, "speed_km_per_s": 3.9, "lifetime_ps": 24, "percent_of_heat": 4.7}, {"branch": 2, "at": "q = (1/7, 0, 1/9)", "equivalent_wavevectors": 4, "frequency_cm-1": 24, "speed_km_per_s": 2.5, "lifetime_ps": 41, "percent_of_heat": 4.5}, {"branch": 3, "at": "q = (1/7, 0, 0)", "equivalent_wavevectors": 2, "frequency_cm-1": 31, "speed_km_per_s": 4.4, "lifetime_ps": 23, "percent_of_heat": 4.4}, {"branch": 2, "at": "q = (0, 1/7, 1/9)", "equivalent_wavevectors": 4, "frequency_cm-1": 27, "speed_km_per_s": 2.5, "lifetime_ps": 34, "percent_of_heat": 4.3}, {"branch": 2, "at": "q = (1/7, 1/7, 0)", "equivalent_wavevectors": 4, "frequency_cm-1": 23, "speed_km_per_s": 2.2, "lifetime_ps": 40, "percent_of_heat": 3.7}], "heat_capacity_weighted_anharmonic_linewidth_percent_of_frequency": 4.9, "cubic_forces_at_classical_thermal_displacements_percent_of_harmonic": 22, "four_phonon_percent_of_heat_carrying_phonons_scattering": 19, "tunnelling_percent_of_conductivity": 13}, "structure": {"cell": {"a": 7.633, "b": 6.267, "c": 6.176}, "sites": [["Ag", "2a", 0, 0.1486, 0], ["Cu", "4b", 0.2486, 0.3187, 0.5009], ["P", "2a", 0, 0.8129, 0.5085], ["S", "2a", 0, 0.1343, 0.5937], ["S", "2a", 0, 0.779, 0.174], ["S", "4b", 0.2204, 0.6622, 0.6333]], "relaxed_in": "r²SCAN", "starting_structure": "a calculated one from the Materials Project"}, "ground_state": {"method": "r²SCAN", "program": "dft", "energy_above_hull_meV_per_atom": 0, "magnetic_order": "none"}, "notes_on_the_results": {"notes": ["The conductivity would be 27% higher without four-phonon scattering, and unchanged in the relaxation-time approximation.", "Our own correction for the longest sound waves, which phono3py's mesh samples poorly, gives 21% of the conductivity.", "At 300 K its phonons are strongly damped. Heat then also shifts their frequencies, which is left out, and can change the value by a third or more.", "A separate calculation of its harmonic spectrum, by frozen waves, found no imaginary mode at its own wavevectors."]}, "run_times": {"this_property": ["Drawing of randomly displaced supercells: 2 s on 4 vCPUs (AMD EPYC).", "r²SCAN single point, 90 runs: from 15 s (48 atoms, 2×2×2 k-mesh) to 99 s (80 atoms, 4 k-points) on 16 vCPUs, summing to 66 min.", "r²SCAN DFPT permittivity and Born charges with their ground state (16 atoms, 54 k-points, 360-point k-mesh for the field's response in a reduced basis): 8.9 min on 16 vCPUs (Intel Xeon).", "phono3py and FourPhonon, phonon Boltzmann transport with three-phonon scattering and randomly sampled four-phonon processes, after a fit of force constants to given forces (16 atoms, 441 three-phonon q-points): 3.6 min on 16 vCPUs (AMD EPYC).", "Together these used 21 vCPU-hours."]}}